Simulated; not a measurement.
{"material": "amorphous SiO₂/largely crystalline HfO₂ with an oxide layer of 75% V and 25% Ta", "family": "dipole layers between amorphous silica and largely crystalline hafnia", "design": {"dopant": "Ta", "codopant": "V", "share": 75}, "added_cations_1e14_per_cm2": {"Ta": 1.81, "V": 5.44}, "method": "Learned potentials made this structure. NEP89 quenched the two films, and PET-MAD relaxed them, and then, with every mass set to 25 u, melted the middle of the stack at 5000 K, held it at 3200 K for 4.5 ps, cooled it to 1400 K in 9 ps and then to 100 K, and relaxed it. r²SCAN at 500 eV (PAW, Γ point, dipole correction) then relaxed it for up to 12 steps, towards 0.12 eV/Å. Atoms tagged 0 stayed where the potentials put them, and those tagged 2 moved as one body. The undoped stacks' and crystalline oxides' values were calculated beforehand in the DFT code, with the same PAW files. A threshold shift is the vacuum step of a blank, which is the same stack with a layer of HfO₂, less this stack's.", "check_against_measurements": "This method missed its check: for six elements, differences between mean shifts were 0.32 V off, where 0.25 was allowed and predicting no change gives 0.44. That supports a large change's direction, and not its size. The other quantities are unchecked. No measured shift was compared for V.", "limits": "There is no silicon channel, gate metal or fixed charge, and the layer was put at the interface by hand. The potentials have no explicit long-range electrostatics. PET-MAD's energies favour large dipoles more than r²SCAN's do, so it probably exaggerates differences between layers. The slab's free faces can set its gap. The melt's height is fixed by an assumed volume for each oxide, which the added thickness mostly repeats.", "note": "This is one small glass. Its step scatters from glass to glass by 0.6 to 1.2 V, depending on the layer, so only the mean of many is a prediction. A state's shares are as the DFT code divides it among the atoms, and another division would give other shares.", "zero_of_the_shifts": "The blank only adds HfO₂ to HfO₂, which should shift nothing, yet its vacuum step lies 0.26 ± 0.05 V from that of the stack with no layer, for an unknown cause. So the zero of these shifts is unsure by about that much, and those from the blank were mostly more negative than the measured ones.", "threshold_shift_of_all_cells_V": {"mean": -0.383, "standard_error": 0.068, "cells": 124, "mean_from_the_stack_with_no_layer": -0.123}, "r2SCAN": {"vacuum_step_hafnia_less_silica_eV": -0.928, "slab_gap_eV": 1.68, "highest_filled_state_shares": {"O": 0.94, "Si": 0.0, "Hf": 0.05, "V": 0.0, "Ta": 0.0}, "lowest_empty_state_shares": {"O": 0.26, "Si": 0.0, "Hf": 0.01, "V": 0.72, "Ta": 0.0}, "threshold_shift_V": -0.572, "largest_force_left_eV_per_angstrom": 0.084, "dopants": {"Ta": {"effective_coordination_number": 4.28, "oxygen_bond_angstrom": 1.882, "share_of_its_oxygens_on_Si": 0.0, "share_of_its_oxygens_on_Hf": 0.89}, "V": {"effective_coordination_number": 3.84, "oxygen_bond_angstrom": 1.724, "share_of_its_oxygens_on_Si": 0.24, "share_of_its_oxygens_on_Hf": 0.43}}, "Si_O_Si_bridges": 44, "oxygens_on_one_Si": 8, "O_O_bonds": 0}, "structure_from_the_learned_potentials": {"cell_angstrom": [10.5, 10.5, 30.0], "elements": "O Si O O O O Si O O O Si O O O Si O O Si O Si O Si O O O Si O Si Si O Si Si O O O O Si O O O O O Si O O O O O Si Si Si Si O O O O O O O O Si O O Si Si Si O O Si O Si O O Hf O Hf Hf Hf Hf O Hf O Hf Hf O O Hf O Hf O Hf O Hf O O Hf O O O Hf O Hf O O O O O O O O O O Hf O O O O O O O O O O O Hf Hf Hf O Hf O O Hf O O O O Hf O Hf O Hf O O O O V O O V O V O O O O Ta O O O O O Ta O O V O O O O O V V", "tags": "0101000010011010010001010111010000100011110111101101010110111110100100111122112212211212121122221111122122211221212221111222122111121211122221211111111111111111111111111111", "positions_angstrom": [[2.121, 7.28, 5.193], [6.256, 9.164, 9.803], [10.264, 1.556, 7.928], [5.098, 3.964, 10.664], [2.691, 8.242, 7.683], [8.355, 8.876, 6.748], [4.831, 10.38, 6.077], [0.05, 10.174, 5.968], [6.806, 8.633, 15.182], [6.27, 8.581, 8.316], [0.687, 0.964, 6.705], [1.218, 9.798, 14.071], [1.35, 2.813, 10.009], [10.127, 7.461, 5.564], [1.346, 3.546, 14.21], [0.096, 8.623, 7.98], [5.405, 4.219, 6.343], [4.946, 5.49, 10.12], [1.073, 3.748, 7.533], [0.381, 2.865, 8.688], [3.674, 9.359, 5.499], [8.796, 3.698, 10.645], [3.021, 3.514, 5.67], [7.672, 8.802, 10.503], [0.8, 4.905, 5.21], [6.142, 3.306, 11.706], [7.89, 7.198, 12.524], [4.636, 1.066, 13.455], [0.868, 6.426, 5.777], [2.581, 3.916, 15.21], [1.425, 3.586, 5.958], [3.498, 0.993, 8.3], [4.831, 1.484, 5.603], [4.603, 10.494, 7.67], [5.957, 0.268, 10.151], [6.742, 6.724, 6.586], [9.913, 8.779, 6.518], [4.023, 2.496, 7.902], [3.334, 0.635, 9.859], [1.142, 5.219, 11.203], [7.669, 9.784, 12.964], [8.403, 5.265, 10.814], [6.857, 8.356, 6.83], [3.488, 6.029, 10.478], [2.058, 7.566, 12.242], [9.488, 3.563, 9.2], [6.028, 6.396, 10.912], [1.055, 6.288, 7.396], [2.056, 6.527, 10.986], [7.289, 5.912, 11.788], [1.317, 7.613, 8.286], [8.3, 8.677, 11.986], [0.813, 2.128, 5.555], [1.864, 3.227, 12.697], [2.126, 0.716, 7.447], [0.572, 2.24, 14.797], [4.133, 0.066, 12.283], [6.137, 9.443, 5.834], [7.468, 2.794, 10.914], [1.349, 7.396, 9.844], [4.46, 10.352, 10.74], [9.937, 3.29, 11.731], [7.967, 3.227, 14.822], [5.452, 5.758, 6.957], [7.145, 10.066, 14.477], [3.242, 7.932, 6.165], [4.287, 6.706, 6.35], [4.764, 8.763, 10.435], [4.372, 2.923, 6.359], [5.309, 5.519, 8.563], [0.995, 3.624, 11.396], [9.929, 8.861, 11.966], [3.334, 1.4, 14.339], [2.289, 3.305, 20.591], [2.536, 3.286, 22.786], [4.286, 4.7, 23.271], [8.037, 4.468, 18.059], [9.445, 2.883, 20.769], [4.286, 9.947, 23.285], [6.041, 5.812, 22.991], [4.322, 5.524, 19.08], [9.535, 3.282, 22.79], [0.786, 4.697, 23.271], [2.274, 8.395, 20.654], [9.579, 4.763, 16.538], [2.536, 0.56, 22.989], [9.531, 6.066, 20.674], [4.285, 8.573, 24.757], [9.314, 1.877, 15.969], [7.782, 3.324, 24.744], [7.546, 0.706, 19.014], [3.119, 7.402, 18.905], [9.537, 2.031, 24.373], [2.535, 8.534, 22.801], [4.283, 3.328, 24.742], [0.787, 9.945, 23.285], [6.873, 5.036, 16.451], [5.612, 7.086, 19.464], [0.992, 9.867, 21.129], [3.915, 1.019, 18.807], [4.079, 2.097, 20.595], [7.788, 4.698, 23.275], [0.786, 6.132, 24.802], [7.067, 9.807, 20.403], [4.287, 0.889, 24.802], [6.033, 3.287, 22.787], [6.034, 8.535, 22.802], [0.561, 4.513, 21.242], [3.572, 1.704, 16.842], [0.787, 0.887, 24.803], [0.789, 3.326, 24.742], [7.934, 9.585, 17.799], [2.537, 7.278, 24.381], [0.743, 1.967, 20.942], [7.792, 6.131, 24.805], [9.536, 0.554, 22.994], [6.038, 0.56, 22.991], [4.436, 4.671, 21.026], [8.712, 6.608, 18.729], [2.129, 1.969, 18.942], [4.333, 8.971, 21.135], [9.538, 5.81, 22.987], [9.534, 8.531, 22.8], [4.286, 6.133, 24.801], [5.896, 3.11, 20.611], [7.785, 9.945, 23.287], [6.037, 2.035, 24.372], [0.072, 9.073, 18.639], [0.798, 0.478, 19.434], [7.568, 1.984, 20.75], [4.303, 8.279, 14.136], [2.537, 2.036, 24.371], [6.236, 4.397, 19.062], [2.535, 5.812, 22.986], [5.372, 2.273, 12.628], [0.699, 7.13, 20.679], [1.902, 0.51, 15.533], [7.787, 0.886, 24.807], [9.538, 7.278, 24.381], [0.787, 8.573, 24.757], [6.038, 7.281, 24.382], [4.536, 7.409, 16.71], [7.782, 8.572, 24.758], [2.636, 9.908, 19.155], [9.439, 1.182, 19.381], [6.807, 4.454, 14.894], [7.832, 7.257, 21.146], [6.745, 4.57, 12.656], [3.932, 3.266, 16.093], [0.411, 4.856, 14.252], [5.355, 7.567, 15.077], [0.099, 7.337, 14.005], [9.559, 4.263, 19.3], [8.312, 0.388, 15.246], [5.828, 1.718, 18.865], [6.23, 8.19, 20.804], [9.752, 7.425, 16.25], [8.015, 4.528, 21.24], [4.882, 9.743, 18.055], [2.658, 9.405, 16.535], [4.239, 4.366, 17.277], [9.2, 8.222, 17.838], [2.552, 4.716, 19.269], [8.354, 5.735, 14.508], [3.688, 8.616, 17.676], [5.687, 6.036, 14.413], [8.178, 2.491, 17.52], [5.785, 0.43, 14.399], [5.349, 3.354, 15.11], [0.362, 0.83, 16.84], [0.76, 8.456, 13.071], [9.793, 5.853, 15.257]]}, "structure_after_r2SCAN": {"cell_angstrom": [10.5, 10.5, 30.0], "elements": "O Si O O O O Si O O O Si O O O Si O O Si O Si O Si O O O Si O Si Si O Si Si O O O O Si O O O O O Si O O O O O Si Si Si Si O O O O O O O O Si O O Si Si Si O O Si O Si O O Hf O Hf Hf Hf Hf O Hf O Hf Hf O O Hf O Hf O Hf O Hf O O Hf O O O Hf O Hf O O O O O O O O O O Hf O O O O O O O O O O O Hf Hf Hf O Hf O O Hf O O O O Hf O Hf O Hf O O O O V O O V O V O O O O Ta O O O O O Ta O O V O O O O O V V", "tags": "0101000010011010010001010111010000100011110111101101010110111110100100111122112212211212121122221111122122211221212221111222122111121211122221211111111111111111111111111111", "positions_angstrom": [[2.121, 7.28, 5.193], [6.3, 9.138, 9.82], [10.264, 1.556, 7.928], [5.16, 3.946, 10.696], [2.691, 8.242, 7.683], [8.355, 8.876, 6.748], [4.831, 10.38, 6.077], [0.05, 10.174, 5.968], [6.873, 8.584, 15.244], [6.27, 8.581, 8.316], [0.687, 0.964, 6.705], [1.325, 9.622, 14.176], [1.373, 2.77, 9.993], [10.127, 7.461, 5.564], [1.51, 3.388, 14.258], [0.096, 8.623, 7.98], [5.405, 4.219, 6.343], [5.003, 5.467, 10.135], [1.073, 3.748, 7.533], [0.381, 2.865, 8.688], [3.674, 9.359, 5.499], [8.856, 3.665, 10.711], [3.021, 3.514, 5.67], [7.701, 8.743, 10.539], [0.8, 4.905, 5.21], [6.189, 3.299, 11.771], [7.919, 7.154, 12.6], [4.713, 1.031, 13.507], [0.868, 6.426, 5.777], [2.741, 3.769, 15.269], [1.425, 3.586, 5.958], [3.498, 0.993, 8.3], [4.831, 1.484, 5.603], [4.603, 10.494, 7.67], [6.02, 0.249, 10.146], [6.742, 6.724, 6.586], [9.913, 8.779, 6.518], [4.023, 2.496, 7.902], [3.385, 0.63, 9.866], [1.229, 5.14, 11.218], [7.696, 9.737, 12.993], [8.497, 5.235, 10.905], [6.857, 8.356, 6.83], [3.552, 6.024, 10.501], [2.062, 7.481, 12.265], [9.504, 3.551, 9.24], [6.115, 6.353, 10.91], [1.055, 6.288, 7.396], [2.096, 6.475, 10.985], [7.343, 5.87, 11.839], [1.317, 7.613, 8.286], [8.331, 8.624, 12.03], [0.813, 2.128, 5.555], [1.955, 3.124, 12.706], [2.126, 0.716, 7.447], [0.719, 2.106, 14.852], [4.22, 0.074, 12.295], [6.137, 9.443, 5.834], [7.521, 2.776, 10.991], [1.376, 7.336, 9.838], [4.52, 10.355, 10.746], [10.013, 3.227, 11.767], [8.047, 3.116, 14.892], [5.452, 5.758, 6.957], [7.218, 10.013, 14.521], [3.242, 7.932, 6.165], [4.287, 6.706, 6.35], [4.808, 8.757, 10.46], [4.372, 2.923, 6.359], [5.309, 5.519, 8.563], [1.07, 3.547, 11.417], [9.962, 8.804, 12.042], [3.429, 1.303, 14.44], [2.487, 2.943, 20.812], [2.723, 2.844, 23.013], [4.474, 4.258, 23.499], [8.23, 4.139, 18.214], [9.629, 2.501, 20.981], [4.473, 9.505, 23.512], [6.228, 5.37, 23.218], [4.518, 5.169, 19.298], [9.722, 2.84, 23.017], [0.973, 4.256, 23.499], [2.484, 8.014, 20.85], [9.733, 4.39, 16.612], [2.723, 0.118, 23.216], [9.737, 5.692, 20.895], [4.472, 8.131, 24.984], [9.456, 1.755, 16.031], [7.969, 2.883, 24.971], [7.753, 0.33, 19.205], [3.317, 7.104, 19.046], [9.724, 1.589, 24.601], [2.722, 8.092, 23.029], [4.47, 2.886, 24.97], [0.974, 9.504, 23.512], [7.03, 4.839, 16.65], [5.803, 6.722, 19.648], [1.191, 9.454, 21.366], [4.107, 0.745, 18.938], [4.284, 1.762, 20.743], [7.975, 4.256, 23.502], [0.973, 5.69, 25.03], [7.258, 9.399, 20.567], [4.474, 0.447, 25.029], [6.22, 2.846, 23.015], [6.221, 8.093, 23.029], [0.719, 4.114, 21.453], [3.73, 1.536, 16.988], [0.974, 0.446, 25.03], [0.976, 2.884, 24.969], [8.207, 9.219, 17.974], [2.724, 6.837, 24.608], [0.937, 1.584, 21.207], [7.979, 5.69, 25.032], [9.723, 0.113, 23.221], [6.225, 0.118, 23.218], [4.66, 4.291, 21.246], [8.989, 6.3, 18.931], [2.289, 1.641, 19.155], [4.527, 8.533, 21.352], [9.725, 5.368, 23.214], [9.722, 8.089, 23.027], [4.473, 5.691, 25.028], [6.139, 2.76, 20.814], [7.972, 9.503, 23.514], [6.224, 1.594, 24.599], [0.36, 8.753, 18.848], [1.015, 0.129, 19.734], [7.772, 1.561, 20.946], [4.395, 8.12, 14.198], [2.724, 1.594, 24.598], [6.437, 4.037, 19.235], [2.722, 5.37, 23.214], [5.416, 2.278, 12.706], [0.904, 6.746, 20.88], [2.017, 0.312, 15.632], [7.974, 0.445, 25.034], [9.725, 6.836, 24.608], [0.974, 8.131, 24.984], [6.225, 6.839, 24.61], [4.651, 7.29, 16.77], [7.969, 8.13, 24.985], [2.87, 9.611, 19.403], [9.658, 0.842, 19.542], [6.908, 4.348, 15.067], [8.012, 6.838, 21.367], [6.784, 4.556, 12.708], [4.044, 3.094, 16.218], [0.576, 4.713, 14.329], [5.47, 7.473, 15.163], [0.11, 7.21, 14.061], [9.695, 3.909, 19.511], [8.396, 0.303, 15.293], [6.049, 1.362, 19.053], [6.424, 7.792, 21.013], [10.086, 7.08, 16.453], [8.159, 4.085, 21.46], [5.069, 9.461, 18.234], [2.802, 9.288, 16.753], [4.347, 4.184, 17.427], [9.498, 7.89, 18.037], [2.744, 4.398, 19.536], [8.494, 5.609, 14.678], [3.824, 8.39, 17.853], [5.849, 5.905, 14.596], [8.361, 2.203, 17.664], [5.862, 0.38, 14.436], [5.465, 3.213, 15.261], [0.439, 0.612, 16.818], [0.778, 8.332, 13.147], [9.956, 5.595, 15.4]]}, "run_times": ["melt and quench of 2 cells with the learned potential PET-MAD, 64 runs (172 atoms): 4,335 to 5,712 s each on 4 vCPUs (AMD EPYC).", "r²SCAN relaxation, 128 runs (172 atoms): 114 to 1,247 s each on 16 vCPUs (AMD EPYC, Intel Xeon).", "HSE06 single point, 4 runs (172 atoms): 740 to 2,369 s each on 16 vCPUs (AMD EPYC, Intel Xeon)."]}